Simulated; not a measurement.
{"formula": "InCrSbO6", "space_group": "P4_2nm", "property": "magnetic ground state among collinear orders", "method": {"name": "r²SCAN+U (U = 1 eV on Cr)", "program": "dft", "known_error": "On oxides and halides with a U in our tests, it told rightly whether a magnet has a net moment or is an antiferromagnet in 158 of 184, missed measured ordered moments by 0.3 μB on average, and gave an order to 10 of 11 that really have none. Its competing phases and elements may have used one too. Put on one zero, their energies agreed within 0.13 meV per atom in nine of ten, but about one magnetic run in fifty ended in another state."}, "notes": ["The moments are spins alone, and a site's is that within a sphere whose radius is about 0.4 of its atom's shortest bond.", "A label such as O3 counts that element's sites, in the structure's order.", "The values with spin–orbit coupling rest on a further run, with no atom moved and the spins started along c. All the others leave it out."], "caution": "Some of these results are doubtful; see the notes after them.", "values": {"magnetic_order": "ferromagnetic", "kind_of_order_is_decided_in_this_method": true, "net_moment_μB_per_formula_unit": 2.0, "magnetisation_T": 0.23, "site_moments_μB": {"Cr": 1.78, "O3": -0.07}, "with_spin_orbit": {"sizes_of_spin_moments_μB": {"Cr": 1.78}, "net_spin_moment_μB_per_formula_unit": 2.0}, "without_it_on_the_same_k_points": {"sizes_of_spin_moments_μB": {"Cr": 1.78}, "net_spin_moment_μB_per_formula_unit": 2.0}, "list_of_orders": [{"order": "parallel spins", "energy_meV_per_magnetic_atom": 0}, {"order": "spins opposed in all of the Cr–Cr pairs at 4.65 Å and half at 5.72 Å", "energy_meV_per_magnetic_atom": 3.1}, {"order": "spins opposed in half of the Cr–Cr pairs at 4.65 Å and half at 5.72 Å", "energy_meV_per_magnetic_atom": 3.1}, {"order": "spins opposed in none of the Cr–Cr pairs at 4.65 Å and half at 5.72 Å", "energy_meV_per_magnetic_atom": 3.6}]}, "structure": {"cell": {"a": 4.653, "c": 9.362}, "sites": [["In", "2a", 0, 0, 0], ["Cr", "2a", 0, 0, 0.3316], ["Sb", "2a", 0, 0, 0.6652], ["O", "4c", 0.1813, 0.1813, 0.4949], ["O", "4c", 0.2006, 0.2006, 0.179], ["O", "4c", 0.2103, 0.2103, 0.8221]], "relaxed_in": "r²SCAN+U (U = 1 eV on Cr)", "starting_structure": "a calculated one from the Alexandria database"}, "ground_state": {"method": "r²SCAN+U", "program": "dft", "energy_above_hull_meV_per_atom": 69}, "notes_on_the_results": {"notes": ["By their coarse meshes of k-points, the list's energies can be several meV off.", "This is the lowest state found from eight collinear starts. The list's distances and energies, per Cr, are from rougher runs with fewer k-points, on the structure relaxed from parallel spins. With the full k-points, and relaxed only where that promised a gain, the best other state of short period lies 3.6 meV per Cr higher. An order that turns over less often, as with two layers up and two down, lies closer to parallel spins, at +3.1 meV per Cr with the full k-points, but isn't counted as the best other state. The list leaves out further states, from +7.3 up.", "The electrons with a U may settle in several states, and this is the lowest that a search found in this cell.", "In our tests on oxides of tetravalent or pentavalent Cr, so narrow a gap in r²SCAN with a U was typically a quarter of HSE06's. So it may be several times too narrow, though the only one that we could set against measurement was too wide."]}}